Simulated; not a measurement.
{"formula": "Fe6SnSi", "space_group": "P4/mmm", "property": "surface energy and work function", "of": {"face": "(1 0 1)", "terminations": ["half a plane of Fe, with 2 Fe at 0.77 Å beneath it as cut", "half a plane of Fe, with Fe at 0.14 Å and SnSi at 0.91 Å beneath it as cut"]}, "method": {"name": "r²SCAN on a slab", "program": "dft", "known_error": "In our r²SCAN tests on four faces of Fe and Ni, work functions were 0.25 to 1.0 eV too low, and Fe's mean surface energy matched measurement; other magnets' are untested."}, "notes": ["The slab was started in the crystal's magnetic order, and no other was tried at the face.", "The surface stress is rough: in our test on one face of a metal, it went from 0.8 to 1.9 N/m with the mesh and the thickness.", "The moments are sizes, for each element's outermost atoms, however deep those lie. Each is within a sphere whose radius is about 0.4 of its atom's shortest bond, so a change in that bond at the face changes the value by that alone.", "The cut leaves half of one plane on each side, and a face that ends in a whole plane can have very different values.", "The slab's two sides differ, so its energy and stress are their means, and any pair of numbers is in the order of the terminations.", "The slab is bare and stoichiometric. A learned potential (PET-OMat) chose its cut and starting positions, from which r²SCAN relaxed it, with its middle held. A reconstruction may have been missed, and no other thickness was tried.", "The values leave out spin–orbit coupling.", "The remaining notes are on the crystal's structure and ground state.", "r²SCAN puts the magnetic metals Cr, Fe and Co too low in energy beside many of their compounds, so one that has been made can seem unstable, most of all where that element is among its competing phases. r²SCAN puts grey tin, the reference for Sn, about 0.1 eV per atom too far below white tin, the metal (against the real difference in Mehl et al., arXiv:2010.07168). So a metal's formation energy can be about 0.1 eV too high for each Sn atom, as our fit to measured intermetallics also finds, with a wide scatter. That changes its energy above the hull only where elemental Sn is a competing phase.", "r²SCAN can give a metal moments that are too large, or that the real one lacks, and can choose the wrong order."], "values": {"mean_surface_energy_J_per_m2": 1.85, "work_function_eV": [3.89, 4.11], "mean_tensile_surface_stress_averaged_over_directions_N_per_m": 0.8, "outer_atoms_move_out_from_slab_middle_A": [{"Fe": -0.14}, {"Fe": -0.37}], "moment_within_spheres_of_topmost_atoms_μB": [{"Fe": 3.09}, {"Fe": 2.81}], "their_moment_within_spheres_in_the_crystal_μB": [{"Fe": 2.6}, {"Fe": 2.6}]}, "structure": {"cell": {"a": 3.873, "c": 6.744}, "sites": [["Fe", "1a", 0, 0, 0], ["Fe", "1d", 0.5, 0.5, 0.5], ["Fe", "4i", 0, 0.5, 0.229], ["Sn", "1b", 0, 0, 0.5], ["Si", "1c", 0.5, 0.5, 0]], "relaxed_in": "r²SCAN", "starting_structure": "a calculated one from the Open Quantum Materials Database", "slab": {"atoms": 64, "thickness_A": 13.4, "surface_cell": {"a": 7.78, "b": 7.75, "gamma": 90.0}}}, "ground_state": {"method": "r²SCAN", "program": "dft", "energy_above_hull_meV_per_atom": 95, "magnetic_order": "ferromagnetic"}, "notes_on_the_results": {"notes": ["Relaxing forms new Fe–Si bonds of 2.59 Å in place of severed ones.", "The cut breaks 36.5 Fe–Fe (2.48 to 2.74 Å), 16.6 Fe–Sn (2.66 to 2.74 Å) and 13.3 Fe–Si (2.48 to 2.74 Å) bonds per nm², for the two new faces together.", "Another cut of this face gives 1.86 J/m², as the mean of its two sides."]}, "run_times": {"this_property": ["The learned potential PET-OMat, first guess at the structure, which DFT may not use (8 atoms): 10 s on 4 vCPUs (AMD EPYC).", "The learned potential PET-OMat, screening and relaxations of candidate slabs, 4 runs (at most 96 atoms): from 26 s (1 face) to 3.2 min (13 faces) on 16 vCPUs (AMD EPYC), summing to 5.9 min.", "r²SCAN relaxation in a fixed cell, 4 runs (spin-polarised, cell with vacuum): from 34 s (16 atoms, 100 k-points, 5 steps) to 5.8 min (64 atoms, 25 k-points, 6 steps) on 16 vCPUs (AMD EPYC), summing to 10 min.", "r²SCAN single point, 8 runs (spin-polarised): from 22 s (8 atoms, 1,960 k-points) to 5.6 min (64 atoms, 49 k-points, cell with vacuum) on 16 vCPUs (AMD EPYC), summing to 12 min.", "Together these used 7.6 vCPU-hours.", "These runs were for 4 cuts of its faces together."]}}